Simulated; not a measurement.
{"formula": "PbAs2I8", "space_group": "P-1", "property": "Bader charges", "method": {"name": "r²SCAN+rVV10, with Bader's analysis of the density", "program": "our DFT code", "known_error": "In our tests on over 100 crystals, our DFT code's and VASP's mean charges of an element differed by 0.01 e in the median, and by about 0.3 e at most, in perchlorates, where our DFT code's match a calculation with all the electrons."}, "notes": ["Sites are numbered by element in the order of the structure's list, and are given only where an element's atoms differ by 0.05 e or more.", "A Bader charge is not an oxidation state: in a salt it's usually smaller, and in an alloy it also counts how the atoms share the space.", "Our own script averages the atoms' charges, and gives any maximum of the density on a bond between two like atoms of a non-metal or metalloid to those atoms.", "The values leave out spin–orbit coupling.", "The remaining notes are on the crystal's structure and ground state.", "Without spin–orbit coupling, the gap in r²SCAN+rVV10 of a compound of Pb, Bi or Po can be far wider than the real one, as it is in PbTe and Bi₂Te₃.", "With spin–orbit coupling a gap in r²SCAN+rVV10 is usually too narrow, so it needn't be nearer the real one than the gap without."], "caution": "The crystal's structure or ground state is in some doubt; see the notes after the results.", "structure": {"cell": {"a": 4.339, "b": 10.064, "c": 10.107, "alpha": 83.75, "beta": 91.23, "gamma": 89.16}, "sites": [["Pb", "1a", 0, 0, 0], ["As", "2i", 0.3928, 0.2685, 0.287], ["I", "2i", 0.0154, 0.054, 0.3092], ["I", "2i", 0.0138, 0.5399, 0.7827], ["I", "2i", 0.4501, 0.2855, 0.5393], ["I", "2i", 0.4839, 0.2326, 0.9446]], "relaxed_in": "r²SCAN+rVV10", "starting_structure": "a calculated one from the Alexandria database"}, "values": {"mean_charges_e": {"Pb": 0.98, "As": 0.6, "I": -0.27}, "charges_of_unlike_sites_e": {"I1": -0.25, "I2": -0.16, "I3": -0.18, "I4": -0.5}, "mean_basin_volumes_Å3": {"Pb": 26.4, "As": 20.8, "I": 46.2}}, "ground_state": {"method": "r²SCAN+rVV10", "program": "our DFT code", "energy_above_hull_meV_per_atom": 25, "magnetic_order": "none"}, "notes_on_the_results": {"notes": ["The remaining notes are on the crystal's structure and ground state.", "The crystal's relaxation moved far from the starting structure."]}, "run_times": {"this_property": ["Our DFT code, r²SCAN+rVV10 single point with Bader charges (11 atoms, 90 k-points): 17 s on 16 vCPUs (Intel Xeon)."]}}